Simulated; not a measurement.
{"formula": "Ca3IrGa2", "space_group": "Pnma", "property": "relaxed structure and formation energy", "method": {"name": "r²SCAN", "program": "dft", "known_error": "On alloys and other crystals with few anions or none in our tests, it missed measured formation enthalpies by 0.05 eV per atom and volumes by 1.5% on average. Its competing phases and elements may have used any of our builds. Put on one zero, their energies agreed within 0.13 meV per atom in nine of ten, but about one magnetic run in fifty ended in another state."}, "notes": ["A learned potential took the relaxation's first steps, and DFT finished it. No distortion of lower symmetry was looked for, except any that an order of spins or orbitals brings, so the crystal may be unstable against one.", "The values with spin–orbit coupling rest on a further run, with no atom moved. All the others leave it out.", "The hull is built from a list of measured and predicted phases of these elements, in the same method. Most of those were relaxed by a learned potential and then loosely by DFT, which in a few left the potential's cell as it was.", "In our tests the cohesive energies of 22 transition metals missed by 0.4 eV per atom on average, and a compound carries its elements' errors in proportion.", "The states at the Fermi level are averaged over about 0.1 eV.", "A label such as Ca1 counts that element's sites, in the structure's order.", "The formation energy is relative to fcc Ca, fcc Ir and α-Ga.", "Our list of phases has no other structure of this formula, so none was compared."], "values": {"formation_energy_eV_per_atom": -0.544, "energy_above_hull_meV_per_atom": 32, "cohesive_energy_eV_per_atom": 3.72, "band_gap_eV": 0.0, "states_at_fermi_level_per_eV_per_atom": 0.62, "unenhanced_sommerfeld_coefficient_mJ_per_K2_per_mol_of_atoms": 1.46, "density_g_per_cm3": 4.84, "volume_Å3_per_atom": 25.82, "magnetic_order": "none", "formation_energy_with_spin_orbit_eV_per_atom": -0.537, "band_gap_with_spin_orbit_eV": 0.0, "states_at_fermi_level_with_spin_orbit_per_eV_per_atom": 0.63, "dimensions_of_bonding": 3, "is_polar": false, "nearest_neighbours_Å": {"Ir–Ga": 2.47, "Ca–Ir": 2.99}, "neighbours": {"Ca1": "1 Ir at 3.08 Å, 5 Ga (2 at 3.17, 2 at 3.21 and 1 at 3.40 Å) and 7 Ca (2 at 3.90, 3 at 4.00 and 2 at 4.06 Å)", "Ca2": "2 Ir at 2.99 Å, 4 Ga (1 at 3.05 and 3 at 3.16 Å) and 3 Ca (1 at 3.77 and 2 at 3.86 Å)", "Ca3": "3 Ir (1 at 3.04 and 2 at 3.11 Å), 5 Ga (1 at 3.09, 2 at 3.13 and 2 at 3.24 Å) and 5 Ca (2 at 3.60, 1 at 3.77 and 2 at 3.86 Å)", "Ir": "3 Ga (2 at 2.47 and 1 at 2.52 Å) and 6 Ca at 2.99 to 3.11 Å", "Ga1": "1 Ir at 2.52 Å and 7 Ca at 3.13 to 3.40 Å", "Ga2": "2 Ir at 2.47 Å (117° apart) and 7 Ca at 3.05 to 3.24 Å"}, "lowest_mixture_of_other_formulas": [{"formula": "Ca3Ir2Ga3", "space_group": "Pnma", "share_of_atoms": 0.548, "formation_energy_eV_per_atom": -0.697, "structure_is_from": "the Materials Project"}, {"formula": "Ca28Ga11", "space_group": "Imm2", "share_of_atoms": 0.348, "formation_energy_eV_per_atom": -0.362, "structure_is_from": "the Materials Project"}, {"formula": "Ca3Ir2Ga2", "space_group": "Pbcm", "share_of_atoms": 0.104, "formation_energy_eV_per_atom": -0.649, "structure_is_from": "Alexandria"}], "energy_above_that_mixture_meV_per_atom": 32}, "structure": {"cell": {"a": 11.926, "b": 4.213, "c": 12.332}, "sites": [["Ca", "4c", 0.0605, 0.25, 0.1193], ["Ca", "4c", 0.215, 0.25, 0.7898], ["Ca", "4c", 0.3872, 0.25, 0.0465], ["Ir", "4c", 0.1234, 0.25, 0.3613], ["Ga", "4c", 0.2948, 0.25, 0.4809], ["Ga", "4c", 0.4701, 0.25, 0.8086]], "relaxed_in": "r²SCAN", "before_relaxation": {"source": "a calculated one from the Alexandria database", "space_group": "Pnma", "cell": {"a": 11.928, "b": 4.339, "c": 12.1}, "sites": [["Ca", "4c", 0.0588, 0.25, 0.1203], ["Ca", "4c", 0.2162, 0.25, 0.791], ["Ca", "4c", 0.3867, 0.25, 0.0496], ["Ir", "4c", 0.1239, 0.25, 0.363], ["Ga", "4c", 0.2958, 0.25, 0.485], ["Ga", "4c", 0.4702, 0.25, 0.8096]]}}, "notes_on_the_results": {"notes": ["No moments survive from a start with parallel spins."]}, "run_times": {"relaxation_and_ground_state": ["The learned potential PET-MAD, first guess at the structure, which DFT may not use (24 atoms): 13 s on 4 vCPUs (AMD EPYC).", "r²SCAN single point, 2 runs (24 atoms): 40 s (48 k-points, light settings) and 94 s (20 k-points, spin-polarised) on 4 vCPUs (Intel Xeon).", "r²SCAN single point, 2 runs (24 atoms): 25 s (48 k-points, spin-polarised, light settings) and 35 s (144 k-points) on 16 vCPUs (Intel Xeon).", "r²SCAN relaxation, 2 runs (24 atoms, 5 steps): 60 s (84 k-points) and 1.7 min (144 k-points) on 16 vCPUs (Intel Xeon).", "r²SCAN single point with band energies (24 atoms, 84 k-points, bands at 94 k-points): 87 s on 16 vCPUs (Intel Xeon).", "r²SCAN single point with density of states (24 atoms, 32 k-points, 256-point k-mesh for the density of states): 40 s on 16 vCPUs (Intel Xeon).", "r²SCAN+SOC single point with density of states (24 atoms, 32 k-points, 256-point k-mesh for the density of states): 1.9 min on 16 vCPUs (Intel Xeon).", "Together these used 2.2 vCPU-hours."]}}